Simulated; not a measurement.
{"formula": "YPd3Zn2", "space_group": "P6_3/mmc", "property": "electric field gradients and quadrupole couplings", "method": {"name": "r²SCAN", "program": "our DFT code", "known_error": "In our tests on 74 crystals, 83 quadrupole couplings of various elements lay typically 10% from the measured ones, and within 25% four times in five, though small ones can be far off."}, "notes": ["The gradients are for atoms at rest. Vzz is the tensor's principal value of largest size. A coupling is the size of eQVzz/h, for the isotope's tabulated quadrupole moment Q (Stone, IAEA, INDC(NDS)-0833, 2021). A site's number counts its element's sites in the structure's order."], "caution": "Some of these results are doubtful; see the notes after them.", "values": {"sites": {"Y": {"Vzz_1e21_V_per_m2": -3.04, "asymmetry": 0.0}, "Pd1": {"Vzz_1e21_V_per_m2": 3.46, "asymmetry": 0.0, "isotope": "105Pd", "quadrupole_coupling_size_MHz": 55.2, "highest_NQR_line_MHz": 16.6}, "Pd2": {"Vzz_1e21_V_per_m2": -2.16, "asymmetry": 0.0, "isotope": "105Pd", "quadrupole_coupling_size_MHz": 34.5, "highest_NQR_line_MHz": 10.4}, "Zn": {"Vzz_1e21_V_per_m2": 3.25, "asymmetry": 0.0, "Vzz_axis": "along c (towards a neighbouring Pd)", "isotope": "67Zn", "quadrupole_coupling_size_MHz": 9.59, "highest_NQR_line_MHz": 2.88}}}, "structure": {"cell": {"a": 4.346, "c": 12.38}, "sites": [["Y", "2b", 0, 0, 0.25], ["Pd", "2a", 0, 0, 0], ["Pd", "4f", "1/3", "2/3", 0.1285], ["Zn", "4f", "1/3", "2/3", 0.5784]], "relaxed_in": "r²SCAN", "starting_structure": "a calculated one from the Alexandria database"}, "ground_state": {"method": "r²SCAN", "program": "our DFT code", "energy_above_hull_meV_per_atom": 14, "magnetic_order": "none"}, "notes_on_the_results": {"notes": ["The gradient at Pd1 and Pd2 is what is left of large parts that cancel. In our repeats of gradients over 0.3 × 10²¹ V/m² that passed our other checks, our DFT code's and VASP's sizes differed by over a quarter at 3 of 36 sites of Pd and 12 of 55 of Pt.", "At Y, Pd1 and Pd2, a coarser mesh of k-points may change the gradient by up to a quarter, or by 0.04 × 10²¹ V/m² where it is small."]}, "run_times": {"this_property": ["Our DFT code, r²SCAN single point with electric field gradients (12 atoms, 1,350 k-points): 13 s on 16 vCPUs (AMD EPYC).", "Our DFT code, r²SCAN single point with electric field gradients (12 atoms, 576 k-points): 20 s on 4 vCPUs (AMD EPYC).", "Together these used 4.8 vCPU-minutes."]}}